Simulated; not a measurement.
{"formula": "Mg5TiZn6", "space_group": "Cmmm", "property": "orbital make-up of the electronic states", "method": {"name": "r²SCAN, with Löwdin's projections of the states", "program": "our DFT code", "known_error": "In our tests on 61 crystals, our DFT code and VASP agreed within 0.05 eV on a centre and 1 point on a share nine times in ten, but another choice of orbitals often changes a share by 10 to 60% of itself, and typically moves a centre by 0.1 eV, or by 0.3 for an early metal's d and 0.7 for a metal's p."}, "notes": ["Our DFT code projects the states on free atoms' orbitals, made orthogonal by Löwdin's method, and our own script averages over energy, so counts and shares are approximate.", "A shell's centre is the mean energy of the middle 80% of its filled states, over all its element's atoms, and its marks are the means around their 10% and 90% points. Its count includes its share of the bonds, so a formally empty shell has one too.", "In our tests against measurement (in arXiv:1505.05245 and arXiv:2007.11150), r²SCAN put the d states of Zn and Cd 1.6 to 3.2 eV too high.", "Energies are from the Fermi level, and states are counted down to −17 eV. A shell may have gaps between its marks, so its centre is a mean and needn't be a level. Weight in a distant band can pull a mark far out, and the centre too.", "Densities of states are of both spins, and are converged to about 5%, except beside narrow peaks and in dips. Those at the Fermi level are averaged over about 0.1 eV, so beside a steep edge they take in its tail."], "caution": "Some of these results are doubtful; see the notes after them.", "values": {"filled_shells": {"Ti 3d": {"electrons_per_atom": 3.5, "centre_eV": -1.36, "lower_mark_eV": -4.3, "upper_mark_eV": -0.2}, "Zn 3d": {"electrons_per_atom": 10.0, "centre_eV": -7.61, "lower_mark_eV": -7.8, "upper_mark_eV": -7.4}}, "states_at_the_fermi_level_per_eV_per_atom": 0.37, "mean_states_per_eV_per_atom_in_ranges_from_the_fermi_level": {"−1.5 to 0 eV": 0.39, "−0.3 to 0 eV": 0.41, "0 to 0.3 eV": 0.37, "0 to 1.5 eV": 0.41}, "shares_at_the_fermi_level_percent": {"Ti 3d": 38, "Zn 3d": 1, "the rest": 61}, "states_at_the_fermi_level_per_eV_per_atom_of_its_element": {"Ti 3d": 1.71, "Zn 3d": 0.007}}, "structure": {"cell": {"a": 4.485, "b": 13.635, "c": 6.608}, "sites": [["Mg", "2a", 0, 0, 0], ["Mg", "4i", 0, 0.3285, 0], ["Mg", "4j", 0, 0.336, 0.5], ["Ti", "2d", 0, 0, 0.5], ["Zn", "4l", 0, 0.5, 0.2515], ["Zn", "8n", 0, 0.1621, 0.2603]], "relaxed_in": "r²SCAN", "starting_structure": "a calculated one from the Alexandria database"}, "ground_state": {"method": "r²SCAN", "program": "our DFT code", "energy_above_hull_meV_per_atom": 64, "magnetic_order": "none"}, "notes_on_the_results": {"notes": ["Within 1.5 eV of the Fermi level the density of states, per eV and atom and averaged over about 0.1 eV, is highest (0.53) at +0.85 eV. Within 1.5 eV of the Fermi level it is lowest (0.32) at +1.35 eV.", "The rest of the states lies in shells that aren't named, such as most elements' outer s, or in no orbital, as between the atoms. At the Fermi level it is so large that the named shells are a poor description. Most metals' empty p shells aren't projected on, so their neighbours' counts and shares take in part of that weight."]}, "run_times": {"this_property": ["Our DFT code, r²SCAN single point with density of states (12 atoms, 384 k-points, 2,560-point k-mesh for the density of states): 36 s on 16 vCPUs (AMD EPYC)."]}}